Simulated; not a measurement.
{"formula": "CoSi", "space_group": "P2_13", "property": "core-level shift in X-ray photoemission", "of": {"line": "Si 2p", "reference": "silicon, in space group 227"}, "method": {"name": "r²SCAN without spin–orbit coupling, with a core electron lifted to the Fermi level on one atom in a supercell of 64 atoms, and the valence electrons relaxed (ΔSCF). Our own script subtracts the reference crystal's result", "program": "VASP 6.6.1, with our DFT code and pydefect 0.10.1 for a charged supercell's images", "known_error": "In our tests on 43 lines of metals it missed the measured shifts by 0.3 eV on average, and Pd's and Pt's in intermetallics were about 0.6 too high."}, "notes": ["The reference is counted from its valence band's top, so the shift is higher than it would be from its Fermi level, by up to its gap. The reference's hole is corrected for its periodic images, and that is subtracted with it.", "A positive shift is a higher binding energy than the reference's. The initial-state part is from the level's depth in the ground state, and the screening part is positive where the hole is screened less well than in the reference. Satellites, vibrations and surfaces are left out.", "The level's depth is from the crystal's own cell, and the screening part from two runs of the supercell with the same settings, with the hole and without. There the hole's atom is a species of its own, and the others may have softer PAW files.", "The reference was calculated at its measured structure."], "caution": "The crystal's structure or ground state is in some doubt; see the notes after the results.", "structure": {"cell": {"a": 4.383}, "sites": [["Co", "4a", 0.1043, 0.1043, 0.1043], ["Si", "4a", 0.4064, 0.4064, 0.4064]], "relaxed_in": "r²SCAN", "starting_structure": "a measured one from the Crystallography Open Database"}, "values": {"binding_energy_from_the_fermi_level_eV": 99.68, "binding_energy_shift_eV": 0.89, "initial_state_part_eV": 0.94, "screening_part_eV": -0.05, "counted_from": "the Fermi level", "reference_counted_from": "the valence band's top"}, "ground_state": {"method": "r²SCAN", "program": "our DFT code", "energy_above_hull_meV_per_atom": 0, "magnetic_order": "none"}, "notes_on_the_results": {"notes": ["The remaining notes are on the crystal's structure and ground state.", "Learned potentials relaxed some other structures of this formula and put them higher, and DFT didn't calculate them, so one may still be lower."]}, "run_times": {"this_property": ["Our DFT code, r²SCAN DFPT permittivity and Born charges with their ground state (2 atoms, 9×9×9 k-mesh, 9×9×9 k-mesh for the density and further k-points of its own for the field's response): 3 s on 4 vCPUs (AMD EPYC).", "pydefect, image-charge correction: 2 s on 4 vCPUs (AMD EPYC).", "Its runs, timed or not, include those on its reference."]}}